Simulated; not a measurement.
{"formula": "BaAl2SnS6", "space_group": "C2/c", "property": "Mössbauer parameters", "of": {"nucleus": "119Sn"}, "method": {"name": "r²SCAN+rVV10", "program": "dft", "known_error": "In our tests its isomer shifts missed 27 measured ones by 0.12 mm/s on average, and its splittings were typically a quarter off, and too large for tin(II)."}, "notes": ["The parameters are for atoms at rest. Velocities are for the γ ray of 23.87 keV. The splitting has the sign of eQVzz, for the excited level's tabulated quadrupole moment Q of −132 mb (Stone, IAEA, INDC(NDS)-0833, 2021).", "The isomer shift is against CaSnO₃ or SnO₂, from the density at the nucleus by a straight line that is fitted to the measured shifts of 27 sites. How well it ranks similar crystals hasn't been tested.", "Spin–orbit coupling is left out, which can move the gradients at and beside Sn. In our tests it moved some heavy elements' by next to nothing, and Bi's in Bi₂Se₃ by over half."], "caution": "The crystal's structure or ground state is in some doubt; see the notes after the results.", "values": {"sites": {"Sn": {"isomer_shift_mm_per_s": 1.25, "quadrupole_splitting_mm_per_s": -0.4, "Vzz_1e21_V_per_m2": 4.46, "asymmetry": 0.73, "Vzz_axis": "along b"}}}, "structure": {"cell": {"a": 12.638, "b": 11.273, "c": 6.945, "beta": 107.38}, "sites": [["Ba", "4e", 0, 0.1765, 0.25], ["Al", "8f", 0.2087, 0.0912, 0.7791], ["Sn", "4e", 0, 0.6034, 0.25], ["S", "8f", 0.1034, 0.4162, 0.1323], ["S", "8f", 0.1487, 0.2753, 0.6708], ["S", "8f", 0.1375, 0.0329, 0.0179]], "relaxed_in": "r²SCAN+rVV10", "starting_structure": "a calculated one from the Alexandria database"}, "ground_state": {"method": "r²SCAN+rVV10", "program": "dft", "energy_above_hull_meV_per_atom": 83, "magnetic_order": "none"}, "notes_on_the_results": {"notes": ["By Löwdin's projections, Sn's valence shell holds 1.19 s and 1.91 p electrons, of which the p orbital along the axis of Vzz holds 0.62 electrons, and the two across it 0.64 each on average. These counts move charge from anions to cations, so they compare only between sites with like neighbours, and to about 0.03 electron. In our tests an imbalance of under 0.2 electron followed the gradient poorly. In a few test crystals an s electron was worth about +3.6 mm/s of shift, and a p electron −0.4.", "The remaining notes are on the crystal's structure and ground state.", "The crystal's relaxation moved far from the starting structure.", "At its size, the gap in r²SCAN+rVV10 is typically 20 to 40% too narrow, by our tests, and can be under half the real one."]}, "run_times": {"this_property": ["r²SCAN+rVV10 single point with electric field gradients (20 atoms, 90 k-points): 12 s on 16 vCPUs (AMD EPYC).", "r²SCAN+rVV10 single point (20 atoms, 90 k-points): 22 s on 16 vCPUs (AMD EPYC).", "Together these used 9.1 vCPU-minutes."]}}